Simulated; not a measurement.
{"formula": "PdSnF6", "space_group": "R-3", "property": "refractive index and optical absorption", "method": {"name": "r²SCAN by independent particles, moved to HSE06's gap, without excitons, local fields, phonons or spin–orbit coupling", "program": "dft", "known_error": "We have no test on magnets, and in our tests on 54 other crystals with direct gaps over 1.2 eV, it missed the refractive index measured below the gap by 3% on average."}, "notes": ["In a magnet one shift for all transitions is crude, and those within an ion's own shell, which colour many such crystals, are missing.", "Spin–orbit coupling, which is left out, may change the gap and this spectrum.", "The onsets share the error of HSE06's gap. In our one test on a magnet of a 4d or 5d metal HSE06's gap was about 2 eV wider than the measured one, and in 44 magnetic insulators of 3d metals it missed by 0.7 eV on average.", "The remaining notes are on the crystal's structure and ground state.", "r²SCAN can choose the wrong magnetic order, or give one to a crystal that really has none."], "caution": "The crystal's structure or ground state is in some doubt; see the notes after the results.", "structure": {"cell": {"a": 5.182, "c": 14.554}, "sites": [["Pd", "3a", 0, 0, 0], ["Sn", "3b", 0, 0, 0.5], ["F", "18f", 0.0182, 0.3605, 0.2454]], "relaxed_in": "r²SCAN", "starting_structure": "a calculated one, made by putting other elements into a structure from the Materials Project or the Crystallography Open Database and relaxing it with the learned potential PET-OMat"}, "values": {"refractive_index_at_long_wavelengths": 1.56, "electronic_permittivity": 2.42, "refractive_index_at_589_nm": 1.57, "refractive_index_at_589_nm_by_polarisation": {"across c": 1.57, "along c": 1.59}, "birefringence_at_long_wavelengths": 0.021, "birefringence_at_589_nm": 0.025, "abbe_number": 42, "onset_of_direct_absorption_at_1_per_μm_eV": 4.25, "onset_above_band_gap_eV": 0.05, "onset_of_direct_absorption_at_10_per_μm_eV": 4.44, "direct_absorption_at_589_nm_per_μm": 0, "efficiency_of_an_ideal_solar_cell_0.5_μm_thick_by_direct_absorption_percent": 0.0}, "ground_state": {"method": "r²SCAN", "program": "dft", "energy_above_hull_meV_per_atom": 0, "magnetic_order": "antiferromagnetic"}, "notes_on_the_results": {"notes": ["Every transition is moved up by 1.77 eV, which makes the least direct gap 4.25 eV, as in HSE06. The band gap in HSE06 is 4.20 eV, and without phonons nothing is absorbed between the two.", "The transition across r²SCAN's least direct gap is forbidden or nearly so: its Kane energy 2|p|²/m is under 0.01 eV. No transition at that point up to 3.0 eV higher has a mean Kane energy of 1 eV.", "The polarisations' onsets lie close together: their spread, from where one reaches 1 per μm to where all do, is 0.01 eV.", "Up to 11 eV, the mean ε₂, smoothed, has peaks of 0.64 at 4.5 eV, 0.27 at 5.2 eV, 2.3 at 7.3 eV and 1.1 at 9.5 eV.", "The remaining notes are on the crystal's structure and ground state.", "Without a U, the gap in r²SCAN of a compound with moments on an open d shell can be several times too narrow."]}, "run_times": {"this_property": ["HSE06 single point (16 atoms, 32 k-points, spin-polarised): 19 s on 16 vCPUs (AMD EPYC).", "r²SCAN single point with independent-particle optics, 2 runs (16 atoms, 196 k-points, spin-polarised): 28 s (1 k-point for the optics, 34 empty bands) and 4.8 min (59 empty bands) on 16 vCPUs (AMD EPYC).", "Together these used 90 vCPU-minutes."]}}